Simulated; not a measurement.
{"formula": "TlMn(SO4)2", "space_group": "P-1", "property": "altermagnetism and spin splitting", "method": {"name": "r²SCAN+U (U = 1.7 eV on Mn)", "program": "dft", "known_error": "Its classing of a given order agreed with a second analysis for all 137 antiferromagnets in our tests, so it is as sure as the calculated order and structure."}, "notes": ["The values leave out spin–orbit coupling.", "The remaining notes are on the crystal's structure and ground state.", "In our tests on oxides, the gap in r²SCAN with a U missed measured ones by 0.5 eV on average, and was about as often too wide as too narrow.", "r²SCAN+U can choose the wrong magnetic order, or give one to a crystal that really has none."], "values": {"is_altermagnet": false, "largest_spin_moment_within_a_sphere_μB": 3.41}, "structure": {"cell": {"a": 4.719, "b": 4.847, "c": 8.713, "alpha": 76.08, "beta": 74.44, "gamma": 61.67}, "sites": [["Tl", "1a", 0, 0, 0], ["Mn", "1h", 0.5, 0.5, 0.5], ["S", "2i", 0.2223, 0.245, 0.296], ["O", "2i", 0.1026, 0.5027, 0.639], ["O", "2i", 0.2291, 0.9319, 0.3471], ["O", "2i", 0.2835, 0.3174, 0.1215], ["O", "2i", 0.4819, 0.2565, 0.3599]], "relaxed_in": "r²SCAN+U (U = 1.7 eV on Mn)", "starting_structure": "a guess, made by putting other elements into another crystal's structure, and relaxing or resizing it with learned potentials"}, "ground_state": {"method": "r²SCAN+U", "program": "dft", "energy_above_hull_meV_per_atom": 0, "magnetic_order": "antiferromagnetic"}, "notes_on_the_results": {"notes": ["In the calculated order, spins are parallel out to 4.72 Å, and opposed in all of the Mn–Mn pairs at 4.85 Å and in all at 4.90 Å. The real crystal's pattern can be another.", "It isn't an altermagnet, since a translation takes one spin's atoms to the other's, which makes the two spins' bands the same at every k-point. None of the orders that were searched is one."]}}